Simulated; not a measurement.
{"formula": "Rb2KPaCl8", "space_group": "P2/m", "property": "relaxed structure and formation energy", "method": {"name": "r²SCAN+rVV10", "program": "dft", "known_error": "On compounds of Pa to Cm in our tests, with or without rVV10, it missed over 50 measured formation enthalpies by 0.07 to 0.08 eV per atom and 147 volumes by 2.2% on average. Its competing phases and elements may have used any of our builds. Put on one zero, their energies agreed within 0.13 meV per atom in nine of ten, but about one magnetic run in fifty ended in another state."}, "notes": ["The values with spin–orbit coupling rest on a further run, with no atom moved. All the others leave it out. With Pa to Cm we haven't tested the coupling's effect on the formation energy against measurement, and it can differ much between functionals and between programs.", "The hull is built from a list of measured and predicted phases of these elements, in the same method. Most of those were relaxed by a learned potential and then loosely by DFT, which in a few left the potential's cell as it was.", "In our tests the cohesive energies of Th to Cm missed by up to 1 eV per atom.", "A label such as Cl1 counts that element's sites, in the structure's order.", "The formation energy is relative to bcc Rb, bcc K, tetragonal Pa and Cl₂ molecules.", "Our list of phases has no other structure of this formula, so none was compared.", "Few compounds of Pa have been made, so a missing competing phase is likelier than usual.", "Protactinium has no stable isotope, so this crystal is radioactive.", "Where empty 5f levels set the gap, that in r²SCAN+rVV10 can be far narrower than a hybrid functional's, and we haven't tested it against measurement.", "With spin–orbit coupling a gap in r²SCAN+rVV10 is usually too narrow, so it needn't be nearer the real one than the gap without."], "caution": "Some of these results are doubtful; see the notes after them.", "values": {"formation_energy_eV_per_atom": -2.18, "energy_above_hull_meV_per_atom": 103, "cohesive_energy_eV_per_atom": 3.84, "band_gap_eV": 0.59, "gap_is_direct": false, "least_direct_gap_eV": 0.62, "density_g_per_cm3": 2.96, "volume_Å3_per_atom": 33.85, "magnetic_order": "none", "formation_energy_with_spin_orbit_eV_per_atom": -2.187, "band_gap_with_spin_orbit_eV": 0.45, "least_direct_gap_with_spin_orbit_eV": 0.45, "dimensions_of_bonding": 3, "is_polar": false, "nearest_neighbours_Å": {"Pa–Cl": 2.55, "Rb–Cl": 3.07, "K–Cl": 3.15}, "neighbours": {"Rb": "8 Cl at 3.07 to 3.76 Å", "K": "8 Cl (2 at 3.15, 4 at 3.49 and 2 at 3.52 Å)", "Pa": "6 Cl (2 at 2.55 and 4 at 2.56 Å) [PaCl₆ octahedron, angles 85 to 95°]", "Cl1": "2 Rb at 3.07 Å and 2 K at 3.15 and 3.52 Å", "Cl2": "1 Pa at 2.55 Å and 2 Rb at 3.37 Å", "Cl3": "1 Pa at 2.56 Å, 1 K at 3.49 Å and 2 Rb at 3.50 and 3.76 Å"}, "lowest_mixture_of_other_formulas": [{"formula": "RbPaCl6", "space_group": "R-3", "share_of_atoms": 0.667, "formation_energy_eV_per_atom": -2.283, "structure_is_from": "our own calculations"}, {"formula": "KCl", "space_group": "Fm-3m", "share_of_atoms": 0.167, "formation_energy_eV_per_atom": -2.288, "structure_is_from": "the Materials Project"}, {"formula": "RbCl", "space_group": "Pm-3m", "share_of_atoms": 0.167, "formation_energy_eV_per_atom": -2.282, "structure_is_from": "the Materials Project"}], "energy_above_that_mixture_meV_per_atom": 103}, "structure": {"cell": {"a": 5.659, "b": 9.829, "c": 7.593, "beta": 105.89}, "sites": [["Rb", "2i", 0, 0.2314, 0], ["K", "1g", 0.5, 0, 0.5], ["Pa", "1h", 0.5, 0.5, 0.5], ["Cl", "2m", -0.0504, 0, 0.2591], ["Cl", "2n", 0.0662, 0.5, 0.2847], ["Cl", "4o", 0.422, 0.3081, 0.706]], "relaxed_in": "r²SCAN+rVV10", "before_relaxation": {"source": "a calculated one from the Alexandria database", "space_group": "P2/m", "cell": {"a": 7.056, "b": 9.937, "c": 7.413, "beta": 92.47}, "sites": [["Rb", "2i", 0, 0.2305, 0], ["K", "1g", 0.5, 0, 0.5], ["Pa", "1h", 0.5, 0.5, 0.5], ["Cl", "2m", 0.196, 0, 0.2189], ["Cl", "2n", 0.2193, 0.5, 0.2669], ["Cl", "4o", 0.3388, 0.3162, 0.6807]]}}, "notes_on_the_results": {"notes": ["DFT reaches this structure both by itself and after a learned potential has taken the relaxation's first steps. No distortion of lower symmetry was looked for, except any that an order of spins or orbitals brings, so the crystal may be unstable against one.", "With a gap as narrow as this crystal's, r²SCAN+rVV10 can put the wrong valley lowest, as it does in Ge.", "The crystal's relaxation moved far from the starting structure.", "The RbCl in the mixture lies 5 meV per atom below its usual form, which is in space group Fm-3m (COD 9009736).", "No moments survive from a start with parallel spins.", "The band gap is indirect, from the zone-boundary point k = (0, 0.5, 0) to the zone-boundary point k = (0.5, 0, −0.5). The least direct gap lies at the zone-boundary point k = (0, 0.5, 0). Here k is in the reciprocal axes of the conventional cell.", "Spin–orbit coupling changes the gap by at most a third, and on average narrows the direct gaps by under a third of the least one, so the bands are taken not to be inverted by it."]}, "run_times": {"relaxation_and_ground_state": ["The learned potential PET-MAD, first guess at the structure, which DFT may not use (12 atoms): 14 s on 4 vCPUs (AMD EPYC).", "r²SCAN+rVV10 single point, 3 runs (12 atoms): from 7 s (36 k-points) to 12 s (24 k-points, spin-polarised) on 4 vCPUs (AMD EPYC), summing to 30 s.", "r²SCAN+rVV10 single point, 2 runs (12 atoms, 96 k-points): 9 to 21 s each on 16 vCPUs (Intel Xeon).", "r²SCAN+rVV10 relaxation, 3 runs (12 atoms): from 4 s (24 k-points, 2 steps) to 11 s (40 k-points, 9 steps) on 16 vCPUs (AMD EPYC), summing to 22 s.", "r²SCAN+rVV10 relaxation (12 atoms, 12 k-points, 12 steps): 20 s on 4 vCPUs (AMD EPYC).", "r²SCAN+rVV10 single point with band energies, 2 runs (12 atoms, 60 k-points): 10 s (bands at 49 k-points) and 17 s (bands at 125 k-points) on 16 vCPUs (Intel Xeon).", "r²SCAN+rVV10+SOC single point with band energies, 2 runs (12 atoms, 36 k-points): 12 s (with a search for the band edges over many further k-points) and 29 s (bands at 13 k-points) on 16 vCPUs (Intel Xeon).", "Together these used 36 vCPU-minutes."]}}